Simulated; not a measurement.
{"fragment": "CH3CH2CHC", "formula": "C4H6", "face": "Rh(100)", "about": "Part of a network of reactions for the thermal atomic layer deposition of Rh on itself. The slab was cut from the crystal at rev-vdW-DF2's lattice (a = 3.811 Å), and is 7.6 Å thick, with its lowest 60% of atoms held. In rev-vdW-DF2 its surface energy is 14% above that of the lowest face that was tried, (111). In rev-vdW-DF2's tests of this slab with Cl, CO and an adatom, a finer k-mesh than the energies' moved an energy of adsorption by up to 0.01 eV (0.6%), a wider cell (where the site was the same) by 0.007 eV (0.4%), and more held layers by 0.02 eV (1.1%), where the percentages are of those energies' mean size.", "method": "Plane-wave PAW DFT. rev-vdW-DF2 made the structures and vibrations, from starts that learned potentials proposed, and r²SCAN+rVV10, optB88-vdW and RPBE are single points on those structures. optB88-vdW is close kin to rev-vdW-DF2, so their agreement shows little, and RPBE has no dispersion, so it binds large fragments too weakly. A star marks what is adsorbed. Each fragment is alone in its cell on a clean face, where a film that grows is crowded and rough. Energies are electronic, with no zero-point energy unless they say so. The slab is Rh80, with its lowest 48 atoms held, in a cell of 1.16 nm² by 25 Å, with a dipole correction. Its k-mesh is 2×2 shifted for structures and 3×3 for energies, which are extrapolated from a Gaussian smearing of 0.2 eV. Each energy had a search for lower electronic states. rev-vdW-DF2's also tested for a magnet, and the other methods have spin only where it found one. Free molecules and solids were relaxed in rev-vdW-DF2 too, in cells and meshes of their own, and each method has one cutoff for them and the slab. Atoms count as bonded within 1.22 times the sum of their covalent radii plus 0.1 Å, and hollows of different stacking aren't told apart. Wavenumbers are with the slab held still, so by the reduced mass the stretch of a bond to one of its atoms is too low, by up to about half where that atom is much the lighter.", "search": "The learned potential PET-MAD relaxed 112 starts, which were made by docking it at random sites. It then tried 64 changes to the lowest. Another learned potential relaxed 144 more starts. DFT relaxed 3 of the proposed structures.", "known_errors": ["Against 9 binding energies of H, O and small molecules on Ru, Rh and Ir, derived from measurements, the mean absolute error was 0.33 eV (29% of the mean size) in rev-vdW-DF2, 0.49 (43%) in r²SCAN+rVV10, 0.33 (29%) in optB88-vdW and 0.29 (25%) in RPBE. In rev-vdW-DF2, all of them were too strong. RPBE's error is mostly that of NH₃ and two alkanes, which it binds too weakly or not at all. In rev-vdW-DF2, 7 differences between them of over 0.2 eV (0.61 on average) were 25% off, and 100% had the right sign. So rev-vdW-DF2 missed our pass mark (0.2 eV and 25%, with differences under 50% off and 85% right in sign). Trends between faces are barely tested. No measured case had a halogen, a precursor or a large ligand, or was on Mo or a compound.", "A random 75 early fragments were searched again, about three times as hard and from another seed. In rev-vdW-DF2 that found a state over 0.1 eV lower (3% of a mean formation energy) in 6 of them, by at most 0.8 eV. The larger ones among them had had about 50 to 65 starts on PET-MAD, where later ones have 112."], "formation_energy_eV": {"reaction": "4 CH4(g) → CH3CH2CHC* + 5 H2(g)", "rev-vdW-DF2": 2.34, "r²SCAN+rVV10": 2.54, "optB88-vdW": 2.41, "RPBE": 3.73, "range": "1.39 eV, 50% of their mean size (0.20 eV without RPBE)", "signs": "agree"}, "in_rev-vdW-DF2": {"bonded": "C to 4 Rh; C to 1 Rh", "bonds_to_the_slab_Å": {"C1–Rh(s)": [2.1, 2.11, 2.12, 2.14], "C2–Rh(s)": [2.23]}, "own_bonds_Å": {"C1–C2": 1.42, "C2–C4": 1.51, "C4–C7": 1.53}, "bader_charge_e": -0.36, "bader_charges_e": {"C1": -0.42, "C2": -0.07, "C4": 0.05, "C7": 0.03}, "work_function_eV": {"clean": 5.37, "with_it": 4.9}, "d_band_centre_of_the_bonded_atoms_when_clean_eV": -1.69, "largest_move_of_a_slab_atom_Å": 0.11, "wavenumbers_cm-1": "54 77 124 191 224 248 328 377 414 528 746 799 857 996 1036 1070 1178 1214 1268 1339 1352 1392 1419 1430 2848 2867 2907 2961 2973 3016", "poses_and_their_eV_above_it_on_the_structures_mesh": [["C to 4 Rh; C to 1 Rh", 0.0], ["C to 4 Rh; C to 1 Rh", 0.05], ["C to 4 Rh; C to 1 Rh", 0.11]], "structure_Å": "C1 0.00 0.00 0.99; C2 -0.64 -0.64 2.09; H3 -1.50 -0.13 2.55; C4 0.03 -1.65 2.99; H5 0.95 -2.03 2.50; H6 0.37 -1.10 3.90; C7 -0.87 -2.81 3.40; H8 -1.14 -3.42 2.51; H9 -0.37 -3.46 4.13; H10 -1.81 -2.45 3.84; Rh(s) -1.35 -1.37 0.11; Rh(s) -1.32 1.34 0.03; Rh(s) 1.36 -1.34 0.03; Rh(s) 1.34 1.32 0.08"}, "run_times": ["a search for a fragment's poses with the learned potential PET-MAD (90 atoms): 754 s on 16 vCPUs (Intel Xeon).", "relaxations with a learned potential, and not DFT (90 atoms): 32 s on one shared H100.", "rev-vdW-DF2 relaxation of a slab, 4 runs (80 to 90 atoms): 67 to 353 s each on 16 vCPUs (AMD EPYC, Intel Xeon).", "rev-vdW-DF2 single point on a slab, with a search for lower electronic states, 3 runs (80 to 90 atoms): 36 to 606 s each on 16 vCPUs (AMD EPYC, Intel Xeon).", "r²SCAN+rVV10 single point on a slab, with a search for lower electronic states, 2 runs (80 to 90 atoms): 157 to 247 s each on 16 vCPUs (AMD EPYC).", "optB88-vdW single point on a slab, with a search for lower electronic states, 2 runs (80 to 90 atoms): 101 to 129 s each on 16 vCPUs (Intel Xeon).", "RPBE single point on a slab, with a search for lower electronic states, 2 runs (80 to 90 atoms): 56 to 153 s each on 16 vCPUs (AMD EPYC, Intel Xeon).", "rev-vdW-DF2 force constants of an adsorbate by finite differences in the DFT code, 2 runs (90 atoms): 553 to 1,446 s each on 16 vCPUs (AMD EPYC, Intel Xeon)."]}